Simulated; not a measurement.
{"material": "amorphous As₄₇Te₅₃", "nominal_atomic_percent": {"As": 47.0, "Te": 53.0}, "how_its_cells_were_made": "A learned potential (a NEP) cooled 6 melts of about 100 atoms (starting temperature 1200 K) at 0.7 K/ps, under 0.3 GPa, and another, PET-MAD, annealed them. VASP, in r²SCAN+rVV10 without spin, then relaxed each glass's atoms and volume at 0 K. The melts were cooled under a load, which was chosen to bring six trial glasses near their measured densities. So fast a quench leaves more disorder than a real glass has, and the composition may really crystallise or unmix.", "cell": "Number 5 of 6. One cell's values scatter about the glass's.", "atoms_in_the_cell": {"As": 46, "Te": 52}, "structure": {"method": "A learned potential's quench, last relaxed in r²SCAN+rVV10 by our DFT code.", "cubic_cell_side_angstrom": 14.658, "positions_angstrom": {"As": [[12.29, 11.43, 6.55], [14.1, 6.68, 3.46], [8.86, 5.21, 13.59], [2.31, 3.5, 13.7], [0.91, 11.27, 3.77], [9.15, 10.07, 8.37], [5.5, 5.66, 0.2], [4.04, 13.59, 11.18], [10.92, 6.55, 4.6], [11.6, 12.58, 13.78], [1.8, 9.35, 2.5], [12.73, 5.52, 13.8], [10.98, 3.71, 7.07], [9.56, 11.48, 0.14], [2.64, 10.97, 0.78], [3.04, 5.69, 10.84], [5.74, 11.9, 14.23], [9.21, 9.71, 12.35], [7.67, 1.79, 14.51], [13.3, 11.3, 2.78], [1.89, 12.95, 2.13], [14.34, 13.26, 0.91], [6.43, 11.31, 5.27], [1.83, 1.52, 0.49], [12.96, 7.77, 5.41], [4.24, 2.33, 9.65], [0.79, 11.81, 7.73], [0.08, 2.62, 1.88], [13.18, 7.02, 10.6], [10.92, 4.37, 10.74], [1.01, 0.21, 4.92], [12.59, 4.78, 4.0], [0.19, 0.91, 8.48], [9.78, 10.33, 3.95], [0.39, 13.36, 9.65], [11.21, 6.47, 12.05], [3.66, 9.09, 4.12], [8.33, 3.93, 1.01], [9.83, 0.66, 0.44], [4.83, 3.34, 14.19], [5.0, 4.19, 11.11], [7.92, 13.03, 13.79], [6.84, 6.44, 12.89], [8.94, 1.5, 5.64], [8.24, 11.93, 11.56], [12.23, 9.99, 4.53]], "Te": [[4.71, 5.49, 7.14], [6.59, 10.07, 2.87], [5.24, 2.67, 6.08], [6.58, 4.99, 9.18], [0.48, 10.77, 13.94], [14.11, 4.56, 10.03], [10.71, 0.16, 12.67], [1.41, 5.93, 5.04], [11.98, 11.12, 11.56], [4.24, 14.0, 13.77], [3.4, 7.1, 14.21], [7.67, 3.86, 5.51], [0.17, 0.24, 13.59], [11.51, 1.85, 8.83], [13.43, 0.4, 6.26], [10.01, 12.54, 2.51], [1.72, 5.39, 0.87], [0.3, 9.69, 9.24], [10.18, 5.71, 8.63], [6.83, 1.08, 2.32], [8.41, 8.37, 6.48], [13.24, 0.55, 2.49], [8.69, 3.35, 11.77], [8.92, 0.82, 8.14], [6.73, 0.07, 5.84], [10.51, 7.74, 2.3], [10.76, 2.93, 1.34], [13.17, 9.45, 0.87], [12.41, 13.11, 9.7], [4.37, 6.62, 3.59], [2.35, 9.46, 11.08], [14.44, 7.28, 12.87], [9.91, 12.34, 5.92], [1.89, 8.49, 6.04], [6.0, 0.41, 10.27], [13.63, 3.39, 12.54], [4.4, 7.82, 10.14], [2.44, 0.56, 7.13], [2.34, 1.32, 11.14], [13.39, 4.58, 6.53], [2.22, 4.79, 8.5], [4.62, 2.8, 2.1], [5.74, 11.23, 11.41], [7.07, 7.34, 3.28], [11.63, 9.28, 8.01], [7.56, 8.64, 14.16], [4.0, 12.42, 5.31], [1.5, 2.68, 4.08], [3.39, 11.44, 7.88], [5.78, 13.11, 2.17], [8.43, 8.36, 10.25], [5.82, 9.32, 6.84]]}}, "density": {"method": "The volume that VASP's r²SCAN+rVV10 gave after the learned potential's quench.", "known_error": "It was about 4% under the measured density in 32 chalcogenide glasses and films.", "g_per_cm3": 5.32}, "thermal_conductivity": {"method": "Calculated by the harmonic theory of Allen and Feldman, in r²SCAN+rVV10 without spin, by our plane-wave PAW DFT code. That relaxed the cell's atoms again at its volume, to 0.003 eV/Å, and found its force constants by perturbation theory, at 300 eV and Γ. They were interpolated to 4×4×4 wavevectors, with the long-ranged forces of the Born charges. A mode's diffusivity sums its couplings to the others by the heat flux, and we gave that sum's delta function a Gaussian's standard deviation of 0.32 meV, which is four spacings of the lower half of the modes. The modes have Bose–Einstein statistics, and the structure is frozen at every temperature. Anharmonicity, the long free paths of sound waves, any electrons' heat and a film's interfaces are left out.", "known_error": "It usually reads low, and it failed its check on changes. For about 35 chalcogenide glasses and films at room temperature, it gave a median of about 0.75 of the measured value, and 0.6 to 1.15 for eight in ten. Most bulk selenides read about 0.7, as did Ge₂Sb₂Te₅, the best-measured film, while one laboratory's films and two Te-rich glasses mostly read high. It followed the changes among bulk Ge–Ga–Se glasses, but among like tellurides it did worse than assuming none. Other temperatures are unchecked, and many such glasses soften or crystallise below 600 K.", "cautions": ["Some of these results are doubtful; see the notes after them."], "at_300_k_w_per_m_k": 0.126, "along_x_y_and_z_at_300_k_w_per_m_k": [0.137, 0.122, 0.119], "by_temperature_w_per_m_k": {"100 K": 0.119, "150 K": 0.123, "200 K": 0.125, "250 K": 0.126, "300 K": 0.126, "400 K": 0.127, "500 K": 0.127, "600 K": 0.127}, "notes_on_the_results": {"cautions": ["In this cell, some interpolated modes away from Γ are imaginary, and are left out."]}}, "dielectric_response": {"method": "Perturbation theory in r²SCAN+rVV10 by our DFT code, on one shifted k-point, with the ions' part from the harmonic modes at Γ. One soft mode can dominate that part in a cell.", "known_error": "These weren't checked against measurements, and defect levels in a quenched cell's gap can inflate them. In 99 chalcogenide cells the electronic constant was a median 6% above that of a method in VASP, and the static one 9%. In this cell, the program warned that the k-points may be too few for this response.", "electronic_dielectric_constant": 15.6, "static_dielectric_constant": 34.0, "mean_born_charges_e": {"As": 0.73, "Te": -0.64}}, "run_times": ["r²SCAN+rVV10 relaxation, perturbation theory with a field and Allen–Feldman sums in our DFT code (98 atoms): 1,097 s on 16 vCPUs (AMD EPYC)."]}